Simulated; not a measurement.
{"formula": "Pr2WN4", "space_group": "Fddd", "property": "refractive index and optical absorption", "method": {"name": "r²SCAN by independent particles, moved to HSE06's gap, without excitons, local fields, phonons or spin–orbit coupling", "program": "our DFT code", "known_error": "We have no test with 4f electrons held in the core, and in our tests on 54 other crystals with direct gaps over 1.2 eV, it missed the refractive index measured below the gap by 3% on average."}, "notes": ["If p, d or f levels of W form a band edge, spin–orbit coupling mixes them, which can brighten a weak or forbidden transition, though not one that parity forbids, and can shrink the spread between polarisations. The 4f electrons of Pr are held in the core, so every transition from or to them is missing, and the real crystal can absorb light below these onsets.", "The onsets share the error of HSE06's gap. In our tests on six semiconductors with 4f electrons in the core, HSE06's gap was narrower than the measured one, mostly an edge of absorption, by 0.35 eV on average and by up to 0.6.", "The remaining notes are on the crystal's structure and ground state.", "Pr is calculated as trivalent, with its 4f electrons held in the core, so their moment and levels are left out. Its PAW file is pslibrary's, regenerated with an added f projector that was set by agreement with VASP.", "The gap in r²SCAN is typically 20 to 30% too narrow, by our tests.", "The ground state's values with spin–orbit coupling are our DFT code's without it, plus the changes that VASP finds in r²SCAN, since our DFT code can't add it with our PAW files that hold 4f electrons in the core."], "values": {"refractive_index_at_long_wavelengths": 2.55, "electronic_permittivity": 6.49, "refractive_index_at_589_nm": 2.71, "refractive_index_at_589_nm_by_polarisation": {"along a": 2.7, "along b": 2.78, "along c": 2.66}, "birefringence_at_long_wavelengths": 0.11, "birefringence_at_589_nm": 0.121, "abbe_number": null, "onset_of_direct_absorption_at_1_per_μm_eV": 2.55, "onset_above_band_gap_eV": 0.4, "onset_of_direct_absorption_at_10_per_μm_eV": 3.47, "direct_absorption_at_589_nm_per_μm": 0, "efficiency_of_an_ideal_solar_cell_0.5_μm_thick_by_direct_absorption_percent": 10.0}, "structure": {"origin_choice": 2, "cell": {"a": 6.737, "b": 10.619, "c": 13.089}, "sites": [["Pr", "16f", 0.125, 0.4349, 0.125], ["W", "8a", 0.125, 0.125, 0.125], ["N", "32h", 0.0332, 0.2617, 0.4476]], "relaxed_in": "r²SCAN", "starting_structure": "a calculated one from the Alexandria database"}, "ground_state": {"method": "r²SCAN", "program": "our DFT code", "energy_above_hull_meV_per_atom": 26, "magnetic_order_without_4f_moments": "none"}, "notes_on_the_results": {"notes": ["Every transition is moved up by 0.65 eV, which makes the least direct gap 2.33 eV, as in HSE06. The band gap in HSE06 is 2.15 eV, and without phonons nothing is absorbed between the two.", "The transition across r²SCAN's least direct gap, at Γ, is weak: its Kane energy 2|p|²/m is 0.24 eV, as a mean over polarisations (0.71 along a, 0.00 along b and 0.00 along c). The first transition at that point whose mean Kane energy is 1 eV or more lies 0.44 eV higher.", "Some polarisation reaches 1 per μm at 2.49 eV, and at 2.78 eV all of them do, a spread of 0.29 eV. By axis, it is first reached at 2.49 eV along a, 2.78 eV along b and 2.69 eV along c.", "Up to 9 eV, the mean ε₂, smoothed by 0.1 eV, has peaks of 6.5 at 4.8 eV and 8.7 at 7.3 eV.", "The mean index rises by 0.1924 from 656 to 486 nm, for an Abbe number of 8.9, which doesn't count, since the crystal absorbs at or near those wavelengths.", "Sunlight (AM1.5G) offers 11.5 mA/cm² above the band gap of 2.15 eV, of which a film 500 nm thick on a mirror, with no reflection at its front, absorbs 5.9 by direct transitions. With only the radiative loss of a perfect absorber with that gap, a film's efficiency would be 10.0%.", "The remaining notes are on the crystal's structure and ground state.", "The crystal lies 26 meV per atom above another structure of this formula, one built by analogy with a form of Pr₂CrN₄, in space group P2_1/c."]}, "run_times": {"this_property": ["Our DFT code, HSE06 single point with band energies (14 atoms, 45 k-points, bands at 7 k-points): 2.5 min on 16 vCPUs (AMD EPYC).", "Our DFT code, r²SCAN single point with independent-particle optics (14 atoms, 105 k-points, 134 bands, k·p interpolation between the k-points): 85 s on 4 vCPUs (Intel Xeon).", "Our DFT code, r²SCAN single point with independent-particle optics (14 atoms, 105 k-points, 1 k-point for the optics, 52 empty bands): 30 s on 4 vCPUs (Intel Xeon).", "Together these used 48 vCPU-minutes."]}}